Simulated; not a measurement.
{"formula": "FePtAs6", "space_group": "C2/m", "property": "band gap", "method": {"name": "HSE06, without phonons or spin–orbit coupling, but for the values that name the coupling", "program": "dft", "known_error": "In our tests on eight compounds of Cr, Fe, Co or Ni without moments, HSE06's gap was always wider than the measured one, by 0.5 to 2.3 eV, about as much as it lay above plain r²SCAN's."}, "notes": ["If this gap lies between the filled and the empty d levels of Fe, HSE06 may overstate it, since in pyrite it sets such levels over 1 eV farther apart than GW does (Zhang and Jiang, 2021, Front. Chem. 9, 747972).", "HSE06's band edges were sought on its k-mesh, at points where the ground state's bands lie at or near their edges, and where its own levels pointed to a narrower gap. So a place that symmetry doesn't fix is usually taken from those bands, and is only rough.", "The change that spin–orbit coupling makes to the gap is from HSE06 made self-consistent with it.", "Coordinates of k are in the reciprocal axes of the conventional cell.", "The remaining notes are on the crystal's structure and ground state.", "The ground state's two gaps alone don't show whether spin–orbit coupling has inverted the bands."], "caution": "Some of these results are doubtful; see the notes after them.", "values": {"band_gap_eV": 0.27, "gap_type": "indirect", "valence_top_at": "Γ", "conduction_bottom_at": "near k = (0.4, 0, −0.15)", "least_direct_gap_eV": 0.35, "least_direct_gap_at": "Γ", "band_gap_with_spin_orbit_eV": 0.32, "least_direct_gap_with_spin_orbit_eV": 0.4}, "structure": {"cell": {"a": 11.845, "b": 8.39, "c": 8.408, "beta": 134.77}, "sites": [["Fe", "4e", 0.25, 0.25, 0], ["Pt", "4f", 0.25, 0.25, 0.5], ["As", "4i", 0.1434, 0, 0.2853], ["As", "4i", 0.1662, 0, 0.0143], ["As", "8j", 0.0113, 0.3525, 0.8572], ["As", "8j", 0.1469, 0.1547, 0.6587]], "relaxed_in": "r²SCAN", "starting_structure": "a guess, made by putting other elements into another crystal's structure, and relaxing or resizing it with learned potentials"}, "ground_state": {"method": "r²SCAN", "program": "dft", "energy_above_hull_meV_per_atom": 0, "band_gap_eV": 0.09, "band_gap_with_spin_orbit_eV": 0.13, "magnetic_order": "none"}, "notes_on_the_results": {"notes": ["At their nearest, the two edges' k-points lie 0.22 Å⁻¹ apart.", "In so narrow a gap the coupling may have inverted the bands, which this calculation doesn't check."]}, "run_times": {"this_property": ["HSE06 single point with band energies, 8 runs (16 atoms): from 17 s (16 k-points, bands at 3 k-points) to 1.7 min (60 k-points, bands at 5 k-points) on 16 vCPUs, summing to 5.2 min.", "HSE06+SOC single point with band energies, 2 runs (16 atoms, 32 k-points): 6.8 min (bands at 1 k-point) and 7.2 min (bands at 5 k-points) on 32 vCPUs (Intel Xeon).", "Together these used 8.9 vCPU-hours."]}}